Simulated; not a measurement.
{"formula": "Rb2PdH4", "space_group": "P4_2/mnm", "property": "orbital make-up of the electronic states", "method": {"name": "r²SCAN, with Löwdin's projections of the states", "program": "our DFT code", "known_error": "In our tests on 61 crystals, our DFT code and VASP agreed within 0.05 eV on a centre and 1 point on a share nine times in ten, but another choice of orbitals often changes a share by 10 to 60% of itself, and typically moves a centre by 0.1 eV, or by 0.3 for an early metal's d and 0.7 for a metal's p."}, "notes": ["Our DFT code projects the states on free atoms' orbitals, made orthogonal by Löwdin's method, and our own script averages over energy, so counts and shares are approximate.", "A shell's centre is the mean energy of the middle 80% of its filled states, over all its element's atoms, and its marks are the means around their 10% and 90% points. Its count includes its share of the bonds, so a formally empty shell has one too.", "Energies are from the valence-band top, and states are counted down to −12 eV, or −17 for Rb 4p. A shell may have gaps between its marks, so its centre is a mean and needn't be a level. Weight in a distant band can pull a mark far out, and the centre too.", "The shares of the highest filled and the lowest empty state are means over any states that are degenerate with them. Those within 0.3 eV can differ, since a flatter band nearby can outweigh that state.", "These states are calculated without spin–orbit coupling, which would split Rb 4p.", "The remaining notes are on the crystal's structure and ground state.", "The gap in r²SCAN is typically 20 to 30% too narrow, by our tests."], "caution": "Some of these results are doubtful; see the notes after them.", "structure": {"cell": {"a": 5.867, "c": 8.57}, "sites": [["Rb", "4d", 0, 0.5, 0.25], ["Pd", "2a", 0, 0, 0], ["H", "4e", 0, 0, 0.1921], ["H", "4f", 0.1987, 0.1987, 0]], "relaxed_in": "r²SCAN", "starting_structure": "a measured one, of the deuterated compound, from the Crystallography Open Database"}, "values": {"filled_shells": {"Rb 4p": {"electrons_per_atom": 6.0, "centre_eV": -9.99, "lower_mark_eV": -10.1, "upper_mark_eV": -9.8}, "Pd 4d": {"electrons_per_atom": 9.3, "centre_eV": -1.1, "lower_mark_eV": -3.9, "upper_mark_eV": -0.2}, "H 1s": {"electrons_per_atom": 1.3, "centre_eV": -1.65, "lower_mark_eV": -3.9, "upper_mark_eV": -0.6}}, "shares_within_0.3_eV_of_the_valence_band_top_percent": {"Pd 4d": 72, "H 1s": 9, "the rest": 19}, "shares_within_0.3_eV_of_the_conduction_band_bottom_percent": {"H 1s": 35, "Pd 4d": 13, "the rest": 52}, "shares_of_the_highest_filled_state_percent": {"Pd 4d": 72, "H 1s": 8, "the rest": 20}, "shares_of_the_lowest_empty_state_percent": {"H 1s": 47, "Pd 4d": 18, "the rest": 35}}, "ground_state": {"method": "r²SCAN", "program": "our DFT code", "energy_above_hull_meV_per_atom": 0, "magnetic_order": "none"}, "notes_on_the_results": {"notes": ["The highest energy at which Rb 4p holds most of the states is −9.77 eV, and the next band begins 5.45 eV above that.", "The rest of the states lies in shells that aren't named, such as most elements' outer s, or in no orbital, as between the atoms. At the conduction-band bottom it is so large that the named shells are a poor description. Most metals' empty p shells aren't projected on, so their neighbours' counts and shares take in part of that weight."]}, "run_times": {"this_property": ["Our DFT code, r²SCAN single point with density of states (14 atoms, 75 k-points, 700-point k-mesh for the density of states): 11 s on 16 vCPUs (AMD EPYC)."]}}